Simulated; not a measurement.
{"formula": "CdSbAsO6", "space_group": "P-31c", "property": "relaxed structure and formation energy", "method": {"name": "r²SCAN", "program": "dft", "known_error": "On oxides and halides in our tests, it missed measured formation enthalpies by 0.07 eV per atom and volumes by 1% on average. Its competing phases and elements may have used any of our builds. Put on one zero, their energies agreed within 0.13 meV per atom in nine of ten, but about one magnetic run in fifty ended in another state."}, "notes": ["A learned potential took the relaxation's first steps, and DFT finished it. No distortion of lower symmetry was looked for, except any that an order of spins or orbitals brings, so the crystal may be unstable against one.", "The values with spin–orbit coupling rest on a further run, with no atom moved. All the others leave it out.", "The hull is built from a list of measured and predicted phases of these elements, in the same method. Most of those were relaxed by a learned potential and then loosely by DFT, which in a few left the potential's cell as it was.", "Our list of phases has no other structure of this formula, so none was compared.", "The gap in r²SCAN is typically 20 to 30% too narrow, by our tests."], "structure": {"cell": {"a": 5.063, "c": 9.687}, "sites": [["Cd", "2b", 0, 0, 0], ["Sb", "2c", "1/3", "2/3", 0.25], ["As", "2d", "2/3", "1/3", 0.25], ["O", "12i", 0.0211, 0.3813, 0.6418]], "relaxed_in": "r²SCAN", "before_relaxation": {"source": "a calculated one from the Alexandria database", "space_group": "P-31c", "cell": {"a": 5.137, "c": 9.864}, "sites": [["Cd", "2b", 0, 0, 0], ["Sb", "2c", "1/3", "2/3", 0.25], ["As", "2d", "2/3", "1/3", 0.25], ["O", "12i", 0.0201, 0.3816, 0.6417]]}}, "values": {"formation_energy_eV_per_atom": -1.461, "energy_above_hull_meV_per_atom": 14, "cohesive_energy_eV_per_atom": 4.08, "band_gap_eV": 2.64, "gap_is_direct": false, "least_direct_gap_eV": 2.79, "density_g_per_cm3": 6.26, "volume_Å3_per_atom": 11.95, "magnetic_order": "none", "formation_energy_with_spin_orbit_eV_per_atom": -1.456, "band_gap_with_spin_orbit_eV": 2.65, "least_direct_gap_with_spin_orbit_eV": 2.79, "dimensions_of_bonding": 3, "is_polar": false, "nearest_neighbours_Å": {"As–O": 1.84, "Sb–O": 1.99, "Cd–O": 2.33}, "neighbours": {"Cd": "6 O at 2.33 Å [CdO₆ octahedron]", "Sb": "6 O at 1.99 Å [SbO₆ octahedron, angles 77 to 95°]", "As": "6 O at 1.84 Å [AsO₆ octahedron, angles 84 to 95°]", "O": "1 As at 1.84 Å, 1 Sb at 1.99 Å (As–O–Sb 99°) and 1 Cd at 2.33 Å"}, "shortest_distances_of_other_pairs_Å": {"Cd–Sb": 3.8}, "lowest_mixture_of_other_formulas": [{"formula": "CdAs2O6", "space_group": "P-31m", "share_of_atoms": 0.5, "formation_energy_eV_per_atom": -1.408, "structure_is_from": "the Materials Project"}, {"formula": "CdSb2O6", "space_group": "P-31m", "share_of_atoms": 0.5, "formation_energy_eV_per_atom": -1.543, "structure_is_from": "the Materials Project"}], "energy_above_that_mixture_meV_per_atom": 14}, "notes_on_the_results": {"notes": ["Through its 6 O, Cd shares corners with 6 Sb and 6 As. Through its 6 O, Sb shares edges with 3 As, and corners with 6 Cd. Through its 6 O, As shares edges with 3 Sb, and corners with 6 Cd.", "The formation energy is relative to hcp Cd, rhombohedral Sb, black As (not its usual form) and O₂ molecules.", "No moments survive from a start with parallel spins.", "The band gap is indirect, from M to Γ. The least direct gap lies at Γ."]}, "run_times": {"relaxation_and_ground_state": ["The learned potential PET-MAD, first guess at the structure, which DFT may not use (18 atoms): 11 s on 4 vCPUs (AMD EPYC).", "r²SCAN single point, 3 runs (18 atoms): from 7 s (32 k-points) to 15 s (256 k-points) on 4 vCPUs (Intel Xeon), summing to 30 s.", "r²SCAN relaxation (18 atoms, 48 k-points, 5 steps): 10 s on 4 vCPUs (Intel Xeon).", "r²SCAN single point with band energies, 3 runs (18 atoms, 48 k-points): from 8 s (bands at 12 k-points) to 13 s (bands at 51 k-points) on 4 vCPUs (Intel Xeon), summing to 32 s.", "r²SCAN+SOC single point with band energies (18 atoms, 32 k-points, bands at 9 k-points): 9 s on 16 vCPUs (Intel Xeon).", "Together these used 7.9 vCPU-minutes."]}}